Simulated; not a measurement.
{"formula": "Ta3Be2", "space_group": "P4/mbm", "property": "Bader charges", "method": {"name": "r²SCAN, with Bader's analysis of the density", "program": "our DFT code", "known_error": "In our tests on over 100 crystals, our DFT code's and VASP's mean charges of an element differed by 0.01 e in the median, and by about 0.3 e at most, in perchlorates, where our DFT code's match a calculation with all the electrons."}, "notes": ["Sites are numbered by element in the order of the structure's list, and are given only where an element's atoms differ by 0.05 e or more.", "A Bader charge is not an oxidation state: in a salt it's usually smaller, and in an alloy it also counts how the atoms share the space.", "Our own script averages the atoms' charges, and gives any maximum of the density on a bond between two like atoms of a non-metal or metalloid to those atoms.", "Electrons between the atoms, as in an electride, count as an atom's unless the density has a maximum there.", "The values leave out spin–orbit coupling."], "values": {"mean_charges_e": {"Ta": 0.23, "Be": 0.04}, "charges_of_unlike_sites_e": {"Ta1": 0.02, "Ta2": 0.34}, "mean_basin_volumes_Å3": {"Ta": 17.5, "Be": 7.5}, "electrons_outside_the_atoms_per_formula_unit": 0.79}, "structure": {"cell": {"a": 6.494, "c": 3.337}, "sites": [["Ta", "2a", 0, 0, 0], ["Ta", "4h", 0.179, 0.679, 0.5], ["Be", "4g", 0.3859, 0.8859, 0]], "relaxed_in": "r²SCAN", "starting_structure": "a calculated one from the Materials Project"}, "ground_state": {"method": "r²SCAN", "program": "our DFT code", "energy_above_hull_meV_per_atom": 0, "magnetic_order": "none"}, "notes_on_the_results": {"notes": ["The density has maxima away from the nuclei, whose 0.79 electrons per formula unit belong to no atom.", "The basins leave out 4% of the cell, where the density is under 0.001 electrons per bohr³ or belongs to no atom."]}, "run_times": {"this_property": ["Our DFT code, r²SCAN single point with Bader charges (10 atoms, 648 k-points): 50 s on 4 vCPUs (AMD EPYC)."]}}